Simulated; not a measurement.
{"fragment": "SiI3CH3", "formula": "SiCH3I3", "face": "Mo(110)", "about": "Part of a network of reactions for the thermal atomic layer deposition of Mo on itself. The slab was cut from the crystal at rev-vdW-DF2's lattice (a = 3.149 Å), and is 6.7 Å thick, with its lowest 50% of atoms held. In rev-vdW-DF2's tests of this slab with Cl, CO and an adatom, a finer k-mesh than the energies' moved an energy of adsorption by up to 0.03 eV (1.5%), a wider cell (where the site was the same) by 0.02 eV (0.8%), and more held layers by 0.02 eV (0.9%), where the percentages are of those energies' mean size. ", "method": "Plane-wave PAW DFT. rev-vdW-DF2 made the structures and vibrations, from starts that learned potentials proposed, and r²SCAN+rVV10, optB88-vdW and RPBE are single points on those structures. optB88-vdW is close kin to rev-vdW-DF2, so their agreement shows little, and RPBE has no dispersion, so it binds large fragments too weakly. A star marks what is adsorbed. Each fragment is alone in its cell on a clean face, where a film that grows is crowded and rough. Energies are electronic, with no zero-point energy unless they say so. The slab is Mo64, with its lowest 32 atoms held, in a cell of 1.12 nm² by 25 Å, with a dipole correction. Its k-mesh is 2×2 shifted for structures and 3×3 for energies, which are extrapolated from a Gaussian smearing of 0.2 eV. Each energy had a search for lower electronic states. rev-vdW-DF2's also tested for a magnet, and the other methods have spin only where it found one. Free molecules and solids were relaxed in rev-vdW-DF2 too, in cells and meshes of their own, and each method has one cutoff for them and the slab. Atoms count as bonded within 1.22 times the sum of their covalent radii plus 0.1 Å, and hollows of different stacking aren't told apart. Wavenumbers are with the slab held still, so by the reduced mass the stretch of a bond to one of its atoms is too low, by up to about half where that atom is much the lighter.", "search": "The learned potential PET-MAD relaxed 112 starts, which were made by bringing the free molecule down onto the face, so a form that lies behind a barrier isn't among them. It then tried 96 changes to the lowest. Another learned potential relaxed 144 more starts. DFT relaxed 5 of the proposed structures.", "known_errors": ["Against 9 binding energies of H, O and small molecules on Ru, Rh and Ir, derived from measurements, the mean absolute error was 0.33 eV (29% of the mean size) in rev-vdW-DF2, 0.49 (43%) in r²SCAN+rVV10, 0.33 (29%) in optB88-vdW and 0.29 (25%) in RPBE. In rev-vdW-DF2, all of them were too strong. RPBE's error is mostly that of NH₃ and two alkanes, which it binds too weakly or not at all. In rev-vdW-DF2, 7 differences between them of over 0.2 eV (0.61 on average) were 25% off, and 100% had the right sign. So rev-vdW-DF2 missed our pass mark (0.2 eV and 25%, with differences under 50% off and 85% right in sign). Trends between faces are barely tested. No measured case had a halogen, a precursor or a large ligand, or was on Mo or a compound.", "A random 75 early fragments were searched again, about three times as hard and from another seed. In rev-vdW-DF2 that found a state over 0.1 eV lower (3% of a mean formation energy) in 6 of them, by at most 0.8 eV. The larger ones among them had had about 50 to 65 starts on PET-MAD, where later ones have 112."], "first_starts_that_became_something_else_on_PET-MAD": {"SiCH3* + 3 I*": 67, "SiICH3* + 2 I*": 21, "SiCH2* + H* + 3 I*": 1}, "outcome": "No minimum was found in which it stays whole. In rev-vdW-DF2 the lowest of its starts relaxed to SiCH3* + 3 I*.", "run_times": ["a search for a fragment's poses with the learned potential PET-MAD (72 atoms): 929 s on 16 vCPUs (Intel Xeon).", "relaxations with a learned potential, and not DFT (72 atoms): 47 s on one shared H100.", "rev-vdW-DF2 relaxation of a slab, 6 runs (64 to 72 atoms): 29 to 1,498 s each on 16 vCPUs (AMD EPYC, Intel Xeon).", "rev-vdW-DF2 single point on a slab, with a search for lower electronic states, 2 runs (64 atoms): 20 to 281 s each on 16 vCPUs (AMD EPYC).", "r²SCAN+rVV10 single point on a slab, with a search for lower electronic states (64 atoms): 166 s on 16 vCPUs (AMD EPYC).", "optB88-vdW single point on a slab, with a search for lower electronic states (64 atoms): 41 s on 16 vCPUs (AMD EPYC).", "RPBE single point on a slab, with a search for lower electronic states (64 atoms): 45 s on 16 vCPUs (AMD EPYC)."]}